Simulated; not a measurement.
{"formula": "Ti3Sn", "space_group": "Cmcm", "property": "relaxed structure and formation energy", "method": {"name": "r²SCAN", "program": "dft", "known_error": "On alloys and other crystals with few anions or none in our tests, it missed measured formation enthalpies by 0.05 eV per atom and volumes by 1.5% on average."}, "notes": ["A learned potential took the relaxation's first steps, and DFT finished it. No distortion of lower symmetry was looked for, except any that an order of spins or orbitals brings, so the crystal may be unstable against one.", "The values with spin–orbit coupling rest on a further run, with no atom moved and the spins started along c. All the others leave it out.", "The hull is built from a list of measured and predicted phases of these elements, in the same method. Most of those were relaxed by a learned potential and then loosely by DFT, which in a few left the potential's cell as it was.", "In our tests the cohesive energies of 22 transition metals missed by 0.4 eV per atom on average, and a compound carries its elements' errors in proportion.", "The states at the Fermi level are averaged over about 0.1 eV.", "A label such as Ti1 counts that element's sites, in the structure's order.", "The formation energy is relative to ω-Ti (lower in r²SCAN than its usual form) and grey Sn.", "r²SCAN puts grey tin, the reference for Sn, about 0.1 eV per atom too far below white tin, the metal (against the real difference in Mehl et al., arXiv:2010.07168). So a metal's formation energy can be about 0.1 eV too high for each Sn atom, as our fit to measured intermetallics also finds, with a wide scatter. That changes its energy above the hull only where elemental Sn is a competing phase.", "r²SCAN can give a metal moments that are too large, or that the real one lacks, and can choose the wrong order."], "caution": "Some of these results are doubtful; see the notes after them.", "values": {"formation_energy_eV_per_atom": -0.339, "energy_above_hull_meV_per_atom": 0, "cohesive_energy_eV_per_atom": 4.67, "band_gap_eV": 0.0, "states_at_fermi_level_per_eV_per_atom": 0.56, "unenhanced_sommerfeld_coefficient_mJ_per_K2_per_mol_of_atoms": 1.31, "density_g_per_cm3": 6.05, "volume_Å3_per_atom": 18.01, "magnetic_order": "antiferromagnetic", "kind_of_order_is_decided_in_this_method": true, "net_moment_μB_per_formula_unit": 0.0, "formation_energy_with_spin_orbit_eV_per_atom": -0.339, "band_gap_with_spin_orbit_eV": 0.0, "states_at_fermi_level_with_spin_orbit_per_eV_per_atom": 0.56, "dimensions_of_bonding": 3, "is_polar": false, "nearest_neighbours_Å": {"Ti–Ti": 2.79, "Ti–Sn": 2.87}, "neighbours": {"Ti1": "8 Ti (2 at 2.79, 4 at 2.89 and 2 at 3.05 Å) and 4 Sn (2 at 3.04 and 2 at 3.09 Å) [anticuboctahedron]", "Ti2": "8 Ti at 2.79 to 3.19 Å and 4 Sn (1 at 2.87, 2 at 2.89 and 1 at 2.96 Å) [anticuboctahedron]", "Sn": "12 Ti at 2.87 to 3.09 Å [anticuboctahedron]"}, "lowest_mixture_of_other_formulas": [{"formula": "Ti5Sn", "space_group": "Cmmm", "share_of_atoms": 0.5, "formation_energy_eV_per_atom": -0.209, "structure_is_from": "Alexandria"}, {"formula": "Ti2Sn", "space_group": "P6_3/mmc", "share_of_atoms": 0.5, "formation_energy_eV_per_atom": -0.382, "structure_is_from": "the Materials Project"}], "energy_above_that_mixture_meV_per_atom": -43}, "measured": ["The measured melting point is 1943 K, for the crystal whose published structure has space group P6_3/mmc (quoted by Du et al., Materials, 2019).", "Measured on Ti3Sn (P63/mmc): density 6 g/cm³."], "structure": {"cell": {"a": 6.152, "b": 9.91, "c": 4.728}, "sites": [["Ti", "4c", 0, 0.1392, 0.25], ["Ti", "8g", 0.2408, 0.4086, 0.25], ["Sn", "4c", 0, 0.6675, 0.25]], "relaxed_in": "r²SCAN", "before_relaxation": {"source": "a calculated one from the Materials Project", "space_group": "P6_3/mmc", "cell": {"a": 5.912, "c": 4.756}, "sites": [["Ti", "6h", 0.8357, 0.6714, 0.25], ["Sn", "2c", "1/3", "2/3", 0.25]]}}, "notes_on_the_results": {"notes": ["The crystal's relaxation began in space group P6_3/mmc with 8 atoms in the primitive cell, and didn't keep that symmetry.", "Another structure of this formula, one built by analogy in space group Pm-3n, lies 5 meV per atom below the crystal, which counts as a tie, and its volume is about 2% larger.", "Another structure of this formula, one from the Materials Project in space group P6_3/mmc, lies 14 meV per atom above the crystal.", "The relaxed crystal is itself among the listed phases, one from our own calculations.", "Against the structure on which the magnetic orders were first compared, the lowest one's relaxation strains the crystal by up to 4.4% and shifts atoms by up to 0.26 Å."]}, "run_times": {"relaxation_and_ground_state": ["r²SCAN single point, 14 runs: from 10 s (8 atoms, 288 k-points, light settings) to 3.2 min (8 atoms, 288 k-points, spin-polarised, light settings) on 4 vCPUs, summing to 18 min.", "r²SCAN single point, 6 runs (spin-polarised): from 33 s to 4.4 min (both of those: 16 atoms, 144 k-points, light settings) on 16 vCPUs, summing to 11 min.", "r²SCAN relaxation, 2 runs (8 atoms, 392 k-points): 54 s (6 steps) and 60 s (5 steps) on 4 vCPUs (Intel Xeon).", "r²SCAN relaxation, 3 runs (spin-polarised): from 54 s (8 atoms, 392 k-points, 2 steps) to 11 min (16 atoms, 144 k-points, 14 steps) on 16 vCPUs, summing to 13 min.", "r²SCAN single point with band energies (16 atoms, 550 k-points, bands at 165 k-points, spin-polarised): 2.1 min on 16 vCPUs (AMD EPYC).", "r²SCAN single point with density of states (16 atoms, 90 k-points, 720-point k-mesh for the density of states, spin-polarised): 57 s on 16 vCPUs (Intel Xeon).", "r²SCAN+SOC single point with density of states (16 atoms, 90 k-points, 720-point k-mesh for the density of states): 9.2 min on 16 vCPUs (AMD EPYC).", "Together these used 11 vCPU-hours."]}}